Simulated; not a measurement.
{"formula": "NdMoReO8", "space_group": "P2_1/c", "property": "effective masses", "method": {"name": "r²SCAN without spin–orbit coupling or phonons, as the bare bands' conductivity masses, averaged over each edge's carriers at 300 K", "program": "Our DFT code and BoltzTraP2 26.3.1"}, "notes": ["A carrier's mass is the harmonic mean over directions.", "The distance to the next band is the least at one k-point, among the states within 0.1 eV of the edge.", "A density-of-states mass gives the effective density of states at 300 K, and can lie under the conductivity mass where a band isn't parabolic.", "Spin–orbit coupling on its heavy atoms can change the masses markedly.", "Real 4f levels, which are left out, can lie within the gap, and then take the place of a band edge.", "Values are capped at 50 mₑ. A heavier mass is only rough, and the interpolation's noise can make it far too light.", "Coordinates of k are in the reciprocal axes of the conventional cell.", "The remaining notes are on the crystal's structure and ground state.", "Nd is calculated as trivalent, with its 4f electrons held in the core, so their moment and levels are left out. Its PAW file is pslibrary's, regenerated with an added f projector that was set by agreement with VASP.", "The gap in r²SCAN is usually too narrow, but the 4f levels that are left out, above all Pr's and Tb's, can really lie inside a wide gap, and make the real one narrower still.", "The ground state's values with spin–orbit coupling are our DFT code's without it, plus the changes that VASP finds in r²SCAN, since our DFT code can't add it with our PAW files that hold 4f electrons in the core."], "caution": "Some of these results are doubtful; see the notes after them.", "values": {"electron_mass_mₑ": 4.0, "electron_masses_by_direction_mₑ": {"at 18° from [10−1]": 2.8, "along b": 3.8, "at 24° from [101]": 8.2}, "electron_density_of_states_mass_mₑ": 3.6, "effective_density_of_conduction_states_at_300_K_per_cm3": 1.7e+20, "conduction_bottom_at": "Γ", "distance_to_the_next_conduction_band_eV": 0.0, "hole_mass_mₑ": "over 50", "hole_masses_by_direction_mₑ": {"along [10−1]": "over 50", "along b": "over 50", "at 20° from the normal to the bc plane": "over 50"}, "hole_density_of_states_mass_mₑ": 24, "effective_density_of_valence_states_at_300_K_per_cm3": 3e+21, "valence_top_at": "zone-boundary point k = (0.5, 0, 0)", "distance_to_the_next_valence_band_eV": 0.0}, "structure": {"cell": {"a": 6.214, "b": 9.854, "c": 13.16, "beta": 111.43}, "sites": [["Nd", "4e", 0.1809, 0.2383, 0.3754], ["Mo", "4e", 0.1547, 0.6647, 0.921], ["Re", "4e", 0.3726, 0.0093, 0.1533], ["O", "4e", 0.052, 0.1751, 0.5167], ["O", "4e", 0.077, 0.7219, 0.3093], ["O", "4e", 0.1656, 0.0004, 0.3725], ["O", "4e", 0.1577, 0.6033, 0.6513], ["O", "4e", 0.3034, 0.0755, 0.0238], ["O", "4e", 0.3638, 0.0745, 0.8078], ["O", "4e", 0.3933, 0.1376, 0.245], ["O", "4e", 0.4268, 0.7115, 0.0168]], "relaxed_in": "r²SCAN", "starting_structure": "a measured one from the Crystallography Open Database"}, "ground_state": {"method": "r²SCAN", "program": "our DFT code", "energy_above_hull_meV_per_atom": 0, "magnetic_order_without_4f_moments": "none"}, "notes_on_the_results": {"notes": ["Holes, whose edge lies at the zone-boundary point k = (0.5, 0, 0): 71 mₑ along [10−1], 72 along b and 360 at 20° from the normal to the bc plane, with a harmonic mean of 97. Their density-of-states mass, with all bands and valleys, is 24.3 mₑ. At the edge's own wavevector, the next band lies 0.04 eV lower. Among the states within 0.1 eV of the edge, that vertical distance falls to zero.", "A check of the slopes at some points suggests that the interpolation makes the holes about 10% too heavy."], "on_the_method": {"known_error": "We have no test on bands as narrow as its electrons' and holes', whose masses depend strongly on the functional, and whose real carriers often hop as small polarons."}}, "run_times": {"this_property": ["Our DFT code, r²SCAN single point with band energies, 5 runs (44 atoms, 16 k-points): from 18 s (bands at 17 k-points) to 2.1 min (bands at 320 k-points) on 16 vCPUs (AMD EPYC), summing to 6.2 min.", "BoltzTraP2, band interpolation and Boltzmann transport (44 atoms, 21 bands, 166 irreducible k-points): 6 s on 4 vCPUs (AMD EPYC).", "Together these used 1.7 vCPU-hours."]}}